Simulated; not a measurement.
{"formula": "MgO", "space_group": "Fm-3m", "property": "a dopant's or impurity's charge states, levels and formation energy", "of": {"defect": "Cd on Mg's site"}, "series": ["Guests on Mg's site in MgO (Fm-3m)", "Cd on Mg's site in different crystals"], "results": {"r²SCAN": {"method": {"name": "r²SCAN supercell at one k-point, searched from several starting structures in PBEsol, corrected for its size, and set against HSE06's band edges", "program": "VASP 6.6.1 for the supercells and the alignment of the band edges, and our DFT code for the host's permittivities, gap in HSE06 and competing phases, with our own scripts for the search, the relaxations and the size correction", "known_error": "As it's run here, against 16 measured levels of s and p elements on a site (12 in Si or Ge), this method was 0.09 eV off on average, or 7% of the gap (34% at worst), where guessing mid-gap is 31% off. That passed our mark. It gave no value for 2 more. The tests of the method as it's run here weren't blind: the calculation, and our rules for which values count, were refined after results on those cases had been seen, though nothing was fitted to them. Formation energies were checked only for 8 interstitial 3d metals in Si, and were 0.43 eV (16%) from measured ones on average, and mostly too low.", "formation_energies": "They are VASP's, and aren't shifted to our DFT code's, since no repeat in that code gave one. Only one of the host's elements is set by our DFT code's formation energy of the host. VASP's PAW files here are lighter, and on 247 binary compounds such files' formation energies differed from our DFT code's by 2% on average, but by up to 0.6 eV an ion in oxides."}, "values": {"stable_charges": null, "transition_levels": null, "formation_energy_with_fermi_level_at_valence_band_top_eV": null, "formation_energy_with_fermi_level_in_mid_gap_eV": null}}, "HSE06": {"method": {"name": "HSE06 supercell at one k-point, with the atoms relaxed from where r²SCAN left them after a search in PBEsol, and corrected for its size", "program": "Our DFT code, after the semilocal runs in VASP 6.6.1, with our own scripts for the search, the relaxations and the size correction", "known_error": "As it's run here, against 18 measured levels of s and p elements on a site (13 in Si or Ge), this method was 0.08 eV off on average, or 9% of the gap (36% at worst), and mostly too high, where guessing mid-gap is 32% off. That passed our mark. The tests of the method as it's run here weren't blind: the calculation, and our rules for which values count, were refined after results on those cases had been seen, though nothing was fitted to them."}, "values": {"stable_charges": null, "transition_levels": null}}, "DD-RSH-CAM": {"method": {"name": "DD-RSH-CAM supercell at one k-point, with the atoms relaxed from where r²SCAN left them after a search in PBEsol, and corrected for its size", "program": "Our DFT code, after the semilocal runs in VASP 6.6.1, with our own scripts for the search, the relaxations and the size correction", "known_error": "As it's run here, against 16 measured levels of s and p elements on a site (13 in Si or Ge), this method was 0.10 eV off on average, or 10% of the gap (42% at worst), and mostly too high, where guessing mid-gap is 31% off. That passed our mark. It gave no value for 2 more. The tests of the method as it's run here weren't blind: the calculation, and our rules for which values count, were refined after results on those cases had been seen, though nothing was fitted to them."}, "values": {"stable_charges": null, "transition_levels": null}}}, "explaining_quantities": {"about": "These are for the first supercell, and the charges that came out stable, except those whose energy is only an estimate. Each functional relaxes from the last one's structure, and stops once it's predicted to gain under 8 meV more (16 in r²SCAN, after its first step), so distances may be a few hundredths of an Å off its own minimum, or still the last one's. One k-point can split bonds that should be equal, by as much as 6% for a soft centre in a narrow gap, and so a splitting of that size doesn't show a real distortion. A guest's move off its site may be false too. Orbitals are Kohn–Sham ones at the supercell's one k-point, which misses the band edges, and count from that functional's own valence-band top with no correction for the cell's charge, so they aren't transition levels. The nearest atoms needn't all be bonded.", "host_band_edges_on_r²SCAN's_structure_with_the_mean_potentials_aligned": {"r²SCAN": {"valence_band_top_eV": 0.0, "conduction_band_bottom_eV": 5.66}, "HSE06": {"valence_band_top_eV": -0.84, "conduction_band_bottom_eV": 5.7}}, "r²SCAN": {"moments_and_shares": "within VASP's atomic spheres", "nearest_atoms_of_the_replaced_atom_Å": {"O": [2.1, 2.1, 2.1, 2.1, 2.1, 2.1]}, "by_charge": {"+2": {"is_settled": false, "nearest_atoms_Å": {"O": [2.17, 2.17, 2.17, 2.17, 2.17, 2.17]}, "guest_off_its_site_Å": 0.0, "largest_move_of_a_host_atom_Å": 0.07, "the_cell's_moment_μB": 2, "highest_filled_orbital": {"eV": -0.27, "percent_on_the_guest": 0}, "lowest_empty_orbital": {"eV": -0.07, "percent_on_the_guest": 14}}, "0": {"is_settled": false, "no_atom_moved_in_this_functional": true, "nearest_atoms_Å": {"O": [2.23, 2.23, 2.23, 2.23, 2.23, 2.23]}, "guest_off_its_site_Å": 0.0, "largest_move_of_a_host_atom_Å": 0.13, "the_cell's_moment_μB": 0, "highest_filled_orbital": {"eV": 0.12, "percent_on_the_guest": 16}, "lowest_empty_orbital": {"eV": 5.98, "percent_on_the_guest": 17}}}}, "HSE06": {"moments_and_shares": "Hirshfeld's and Voronoi's, in our DFT code", "nearest_atoms_of_the_replaced_atom_Å": {"O": [2.1, 2.1, 2.1, 2.1, 2.1, 2.1]}, "by_charge": {"+2": {"is_settled": false, "nearest_atoms_Å": {"O": [2.13, 2.13, 2.13, 2.13, 2.13, 2.13]}, "guest_off_its_site_Å": 0.0, "largest_move_of_a_host_atom_Å": 0.07, "the_cell's_moment_μB": 2, "moment_on_the_guest_μB": 0.24, "highest_filled_orbital": {"eV": -0.27, "percent_on_the_guest": 0}, "lowest_empty_orbital": {"eV": 0.84, "percent_on_the_guest": 14}}, "0": {"is_settled": false, "nearest_atoms_Å": {"O": [2.22, 2.22, 2.22, 2.22, 2.22, 2.22]}, "guest_off_its_site_Å": 0.0, "largest_move_of_a_host_atom_Å": 0.12, "the_cell's_moment_μB": 0, "highest_filled_orbital": {"eV": 0.12, "percent_on_the_guest": 12}, "lowest_empty_orbital": {"eV": 6.97, "percent_on_the_guest": 8}}}}, "DD-RSH-CAM": {"moments_and_shares": "Hirshfeld's and Voronoi's, in our DFT code", "nearest_atoms_of_the_replaced_atom_Å": {"O": [2.1, 2.1, 2.1, 2.1, 2.1, 2.1]}, "by_charge": {"+2": {"is_settled": false, "nearest_atoms_Å": {"O": [2.13, 2.13, 2.13, 2.13, 2.13, 2.13]}, "guest_off_its_site_Å": 0.0, "largest_move_of_a_host_atom_Å": 0.07, "the_cell's_moment_μB": 2, "moment_on_the_guest_μB": 0.18, "highest_filled_orbital": {"eV": -0.2, "percent_on_the_guest": 1}, "lowest_empty_orbital": {"eV": 2.89, "percent_on_the_guest": 14}}, "0": {"is_settled": false, "nearest_atoms_Å": {"O": [2.22, 2.22, 2.22, 2.22, 2.22, 2.22]}, "guest_off_its_site_Å": 0.0, "largest_move_of_a_host_atom_Å": 0.12, "the_cell's_moment_μB": 0, "highest_filled_orbital": {"eV": 0.08, "percent_on_the_guest": 10}, "lowest_empty_orbital": {"eV": 9.05, "percent_on_the_guest": 7}}, "-1": {"is_settled": false, "nearest_atoms_Å": {"O": [2.29, 2.29, 2.29, 2.29, 2.29, 2.29]}, "guest_off_its_site_Å": 0.0, "largest_move_of_a_host_atom_Å": 0.19, "the_cell's_moment_μB": 1, "moment_on_the_guest_μB": 0.21, "highest_filled_orbital": {"eV": 7.12, "percent_on_the_guest": 21}, "lowest_empty_orbital": {"eV": 9.02, "percent_on_the_guest": 10}}}}}, "structure": {"host": {"relaxed_in": "r²SCAN", "relaxed_by": "our DFT code", "cell": {"a": 4.204}, "sites": [["Mg", "4a", 0, 0, 0], ["O", "4b", 0.5, 0.5, 0.5]], "starting_structure": "a measured one from the Crystallography Open Database"}, "defect_in_r²SCAN": {"supercell_vectors_Å": [[-6.306, 4.204, 6.306], [-6.306, -6.306, 4.204], [6.306, 4.204, 6.306]], "the_16_nearest_atoms_from_the_guest_by_charge_Å": {"+2, not settled": [["O", -2.17, 0.0, 0.0], ["O", 0.0, 0.0, 2.17], ["O", 2.17, 0.0, 0.0], ["O", 0.0, 0.0, -2.17], ["O", 0.0, 2.17, -0.01], ["O", 0.0, -2.17, 0.0], ["Mg", 0.0, -2.14, 2.14], ["Mg", 0.0, 2.14, -2.14], ["Mg", 0.0, 2.14, 2.15], ["Mg", 0.0, -2.14, -2.15], ["Mg", -2.14, 2.14, 0.0], ["Mg", -2.15, -2.15, 0.0], ["Mg", 2.15, -2.15, 0.0], ["Mg", -2.15, 0.0, -2.15], ["Mg", -2.15, 0.0, 2.15], ["Mg", 2.15, 2.15, 0.0]], "0, not settled": [["O", 0.0, -2.23, 0.0], ["O", 0.0, 0.0, -2.23], ["O", 0.0, 2.23, 0.0], ["O", 2.23, 0.0, 0.0], ["O", 0.0, 0.0, 2.23], ["O", -2.23, 0.0, 0.0], ["Mg", 0.0, -2.12, -2.12], ["Mg", 0.0, -2.12, 2.12], ["Mg", 0.0, 2.12, -2.12], ["Mg", 0.0, 2.12, 2.12], ["Mg", 2.12, -2.12, 0.0], ["Mg", -2.12, -2.12, 0.0], ["Mg", -2.12, 0.0, -2.12], ["Mg", 2.12, 0.0, 2.12], ["Mg", 2.12, 0.0, -2.12], ["Mg", -2.12, 0.0, 2.12]]}}}, "notes": {"on all the methods": ["Charges from +2 to −2 were calculated, in a supercell of 78 atoms whose images lie 9.9 Å apart. There, at one mean-value k-point, away from Γ, VASP relaxed 15 defect structures with PBEsol, and then, with r²SCAN, the best at each charge that the defect held. A relaxation stops, often at its first step in the second functional, once it is predicted to gain under 4 meV more in the first or 8 meV in the second (16 after its first step), and that gain is counted. One that runs out of steps may have up to 50 meV left. The size correction (after Kumagai and Oba) uses a static permittivity of 9.8.", "An electron that might trap itself beside it wasn't sought.", "Only the nearest neighbours are listed, so longer bonds may be left out.", "Every value leaves out spin–orbit coupling, which in r²SCAN hardly changes the host's gap.", "The host was relaxed with its symmetry kept. On a coarser k-mesh that both codes took, VASP's gap with the supercell's PAW files differs from our DFT code's in HSE06 by −0.033 eV (−0.5%), and in DD-RSH-CAM by −0.105 eV (−1.2%). The conduction-band bottom is set by our DFT code's gap, so depths below it from VASP's cells would change by as much against VASP's own.", "DD-RSH-CAM's share of exact exchange comes from the electronic permittivity in r²SCAN, and wasn't made self-consistent. Fitted to the screening in the random-phase approximation on r²SCAN's bands, its inverse range is 1.47 Å⁻¹.", "The search can miss a lower structure. In the quickest 59 settled defects of a random sample, twelve further random starting structures at each charge that they held lowered the least energy at some Fermi level by over 0.1 eV in 8, in r²SCAN's first supercell, and by up to 1.3 eV (26% of that gap). This record's search had no such random structures.", "To scale any error here, 0.1 eV is 1.5% of this crystal's gap in HSE06. The tests and other runs of ours that the methods' notes cite mostly used earlier builds of the programs."], "on r²SCAN": ["The band edges are HSE06's, by our DFT code, 6.5 eV apart, with the top placed by VASP. Aligned by the mean electrostatic potential, HSE06's valence-band top lies 0.84 eV below r²SCAN's, and its conduction-band bottom 0.04 eV above r²SCAN's, whose gap is 5.66 eV with the supercell's settings. Unless it is said below, a deep level stays put while those edges move, so its depth changes by that edge's shift.", "The defect's levels aren't settled, since the search for a trapped hole found, as its lowest, one that has at most a quarter of its orbital on any one atom, and whose depth this method can't give. Such a carrier can still be a small polaron that one atom shares with its neighbours. By r²SCAN or r²SCAN+rVV10, with the self-interaction taken out, most that we examined had over two thirds of their orbital on seven atoms.", "What follows is what came out all the same, and none of it is settled. As the Fermi level rises through the gap, the defect's charge goes from +2 to 0. (+2/0) isn't settled: at a charge of +1, a further electron may well be held like the one before it, but this method can't show by how much. Whatever that state's energy, the charges +2 and 0 cross 0.47 eV above the valence-band top and 6.07 eV below the conduction-band bottom. The charge of 0 may not be stable at all, since the state at a charge of +1 may lie lower.", "At a charge of 0, it has 6 O at 2.23 Å, where Mg had 6 O at 2.10 Å. At a charge of +2, with two unpaired electrons and 70% of the atoms' spin on six O and one Cd, it has 6 O at 2.17 Å, where Mg had 6 O at 2.10 Å.", "Formation energy, not settled: 1.10 eV with the Fermi level in mid-gap (0.17 eV at the valence-band top and 1.10 eV at the conduction-band bottom), under the conditions of growth that favour the defect most, with chemical potentials, counted from the elements at 0 K, of −1.42 eV for Cd and −4.85 eV for Mg, in equilibrium with solid CdO from the Materials Project.", "These further numbers aren't settled. A state at a charge of +1 isn't counted, since a carrier might trap itself more deeply. If it is counted, then by r²SCAN's own states, at +2, +1, 0, −1 and −2, (+2/+1) lies 0.23 eV above the valence-band top, and (+1/0) lies 0.70 eV above the valence-band top. At a charge of +1 the search for a trapped hole found one that is bound by 0.92 eV, but only 24% of it lies on its leading atom. The distortion that traps the hole costs 0.92 eV, so that its light would peak at 4.71 eV.", "The chemical potentials rest on energies at 0 K in r²SCAN, by our DFT code, of the elements, the host and any competing phases, each relaxed within its symmetry and searched for lower magnetic states in small cells. Those phases were picked from lists of known and predicted crystals by earlier calculations and learned potentials' estimates, so one may have been missed. Unmeasured cells that seem to be only the host with a little of the guest weren't counted.", "The formation energy depends only on the difference between the two chemical potentials, and other pairs may give the same."], "on HSE06": ["The defect's levels aren't settled, since the search for a trapped hole found, as its lowest, one that has at most a quarter of its orbital on any one atom, and whose depth this method can't give. Such a carrier can still be a small polaron that one atom shares with its neighbours. By r²SCAN or r²SCAN+rVV10, with the self-interaction taken out, most that we examined had over two thirds of their orbital on seven atoms. What follows is what came out all the same, and none of it is settled.", "Our DFT code then relaxed the perfect cell and five of the defect's structures in HSE06, on the same lattice. The perfect cell's atoms hardly moved. The valence-band top is the perfect cell's highest level, moved by HSE06's step from its k-point to the true top, and the gap of 6.5 eV is HSE06's by our DFT code.", "At each structure's end our DFT code searched for a lower electronic state, with the net spin free. The atoms were held in that search, so it can miss a state that is lower only once they have moved. For the states that count it found none more than 0.03 eV lower.", "As the Fermi level rises through the gap, the defect's charge goes from +2 to 0. (+2/0) isn't settled: at a charge of +1, a further electron may well be held like the one before it, but this method can't show by how much. Whatever that state's energy, the charges +2 and 0 cross 0.05 eV above the valence-band top and 6.49 eV below the conduction-band bottom. The charge of 0 may not be stable at all, since the state at a charge of +1 may lie lower.", "Counting from the valence-band top, the study from r²SCAN's energies, in the same gap, has (+2/0) unsettled at 0.47 eV.", "At a charge of 0, it has 6 O at 2.22 Å, where Mg had 6 O at 2.10 Å. At a charge of +2, with two unpaired electrons and 84% of the atoms' spin on six O and one Cd, it has 6 O at 2.13 Å, where Mg had 6 O at 2.10 Å.", "The defect's own relaxation in HSE06 gained 0.08 eV at +2, 0.00 eV at 0, 0.01 eV at −1 and 0.00 eV at −2.", "These further numbers aren't settled. A state at a charge of +1 isn't counted, since a carrier is held only weakly or loosely, and a distortion that wasn't calculated might trap it. If it is counted, then by HSE06's own states, at +2, +1, 0, −1 and −2, (+2/+1) lies 0.16 eV inside the valence band, and (+1/0) lies 0.26 eV above the valence-band top."], "on DD-RSH-CAM": ["The defect's levels aren't settled, since the search for a trapped hole found, as its lowest, one that has at most a quarter of its orbital on any one atom, and whose depth this method can't give. Such a carrier can still be a small polaron that one atom shares with its neighbours. By r²SCAN or r²SCAN+rVV10, with the self-interaction taken out, most that we examined had over two thirds of their orbital on seven atoms. What follows is what came out all the same, and none of it is settled.", "Our DFT code then relaxed the perfect cell and five of the defect's structures in DD-RSH-CAM, on the same lattice. The perfect cell's atoms hardly moved. The valence-band top is the perfect cell's highest level, moved by DD-RSH-CAM's step from its k-point to the true top, and the gap of 8.5 eV is DD-RSH-CAM's by our DFT code. DD-RSH-CAM's share of exact exchange falls from 100% at short range to 33% at long range, which is the inverse of the crystal's electronic permittivity, and is half way between at 0.3 Å.", "At each structure's end our DFT code searched for a lower electronic state, with the net spin free. The atoms were held in that search, so it can miss a state that is lower only once they have moved. For the states that count it found none more than 0.03 eV lower.", "As the Fermi level rises through the gap, the defect's charge goes from +2 to 0, then −1. (+2/0) isn't settled: at a charge of +1, a further electron may well be held like the one before it, but this method can't show by how much. Whatever that state's energy, the charges +2 and 0 cross 1.03 eV above the valence-band top and 7.50 eV below the conduction-band bottom. The charge of 0 may not be stable at all, since the state at a charge of +1 may lie lower. (0/−1) lies 8.43 eV above the valence-band top and 0.10 eV below the conduction-band bottom.", "Counting from the valence-band top, the study from r²SCAN's energies, in HSE06's gap of 6.5 eV, has (+2/0) unsettled at 0.47 eV.", "At a charge of 0, it has 6 O at 2.22 Å, where Mg had 6 O at 2.10 Å. At a charge of −1, with one unpaired electron, it has 6 O at 2.29 Å, where Mg had 6 O at 2.10 Å. At a charge of +2, with two unpaired electrons and 88% of the atoms' spin on six O and one Cd, it has 6 O at 2.13 Å, where Mg had 6 O at 2.10 Å.", "The defect's own relaxation in DD-RSH-CAM gained 0.16 eV at +2, 0.01 eV at 0, 0.01 eV at −1 and 0.02 eV at −2.", "These further numbers aren't settled. A state at a charge of +1 isn't counted, since a carrier is held only weakly or loosely, and a distortion that wasn't calculated might trap it. If it is counted, then by DD-RSH-CAM's own states, at +2, +1, 0, −1 and −2, (+2/+1) lies 0.90 eV above the valence-band top, and (+1/0) lies 1.16 eV above the valence-band top."]}, "run_times": ["HSE06 single point, with a search for lower states, in our DFT code (78 atoms): 170 s on 8 vCPUs (AMD EPYC).", "HSE06 relaxation, with a search for lower states, in our DFT code (78 atoms): 87 s on 8 vCPUs (AMD EPYC).", "HSE06 band edges of the host in our DFT code (2 atoms): 5 s on 16 vCPUs (AMD EPYC).", "HSE06 relaxation, with a search for lower states, in our DFT code, 5 runs (78 atoms): 13 to 32 s each on one H200.", "DD-RSH-CAM single point, with a search for lower states, in our DFT code (78 atoms): 275 s on 8 vCPUs (AMD EPYC).", "DD-RSH-CAM relaxation, with a search for lower states, in our DFT code (78 atoms): 150 s on 8 vCPUs (AMD EPYC).", "DD-RSH-CAM band edges of the host in our DFT code (2 atoms): 6 s on 16 vCPUs (AMD EPYC).", "DD-RSH-CAM relaxation, with a search for lower states, in our DFT code, 5 runs (78 atoms): 21 to 61 s each on one H200."]}